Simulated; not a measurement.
{"material": "amorphous As₂₆Se₇₄", "nominal_atomic_percent": {"As": 26.0, "Se": 74.0}, "how_its_cells_were_made": "A learned potential (a NEP) cooled 6 melts of about 100 atoms (starting temperature 1200 K) at 0.7 K/ps, under 0.3 GPa, and another, PET-MAD, annealed them. VASP, in r²SCAN+rVV10 without spin, then relaxed each glass's atoms and volume at 0 K. The melts were cooled under a load, which was chosen to bring six trial glasses near their measured densities. So fast a quench leaves more disorder than a real glass has, and the composition may really crystallise or unmix.", "cell": "Number 1 of 6. One cell's values scatter about the glass's.", "atoms_in_the_cell": {"As": 26, "Se": 74}, "structure": {"method": "A learned potential's quench, last relaxed in r²SCAN+rVV10 by our DFT code.", "cubic_cell_side_angstrom": 14.45, "positions_angstrom": {"As": [[6.98, 13.17, 9.9], [9.09, 11.64, 0.48], [3.9, 4.28, 1.05], [7.74, 3.25, 0.29], [11.91, 3.53, 4.17], [0.15, 14.11, 9.67], [14.33, 6.82, 12.68], [5.16, 13.34, 1.61], [10.91, 1.93, 1.16], [2.68, 3.03, 10.68], [8.51, 9.73, 10.65], [1.76, 9.38, 5.38], [8.24, 2.36, 6.82], [8.24, 4.93, 10.42], [12.59, 13.27, 2.06], [6.03, 7.24, 4.29], [9.9, 2.04, 12.09], [9.62, 6.39, 3.9], [4.69, 3.53, 7.05], [0.51, 10.77, 13.01], [13.44, 7.67, 9.1], [4.01, 8.42, 8.28], [1.85, 13.86, 12.37], [3.25, 7.48, 13.98], [7.34, 7.34, 7.77], [4.78, 1.25, 12.72]], "Se": [[2.87, 12.04, 8.66], [2.8, 2.09, 7.52], [7.58, 2.67, 12.35], [11.99, 3.85, 6.55], [8.67, 8.9, 6.51], [0.65, 2.35, 11.93], [7.65, 6.68, 2.57], [5.63, 0.33, 4.81], [4.95, 9.73, 10.15], [4.84, 5.02, 9.03], [4.01, 4.77, 3.41], [11.78, 9.36, 8.59], [2.03, 9.9, 7.99], [3.78, 0.89, 10.47], [10.81, 11.43, 13.19], [10.54, 13.11, 3.31], [2.79, 12.73, 4.51], [12.73, 13.22, 10.83], [9.0, 0.06, 7.09], [6.66, 11.78, 7.97], [3.28, 10.23, 11.81], [2.14, 7.65, 1.68], [11.97, 0.08, 0.07], [14.18, 6.73, 6.14], [11.82, 1.19, 4.75], [12.14, 12.71, 7.02], [12.64, 8.22, 3.16], [11.91, 6.19, 6.57], [3.04, 6.52, 9.42], [7.05, 7.88, 11.46], [0.33, 12.9, 14.0], [4.62, 12.74, 7.3], [2.97, 2.7, 3.84], [13.65, 9.71, 0.31], [5.55, 2.46, 1.02], [14.12, 13.88, 7.27], [9.28, 6.24, 8.63], [0.88, 3.27, 4.68], [9.59, 3.96, 3.63], [11.06, 6.93, 2.02], [0.61, 8.33, 10.9], [1.22, 9.8, 1.54], [2.82, 0.76, 14.09], [10.3, 9.33, 12.3], [4.88, 11.03, 0.85], [11.86, 6.59, 10.51], [2.87, 7.4, 5.68], [7.39, 1.9, 4.59], [6.33, 12.83, 3.67], [10.9, 3.49, 13.78], [1.95, 5.65, 13.04], [1.44, 3.89, 6.91], [14.27, 6.67, 3.76], [5.15, 6.18, 0.25], [2.8, 13.53, 2.32], [3.8, 12.35, 12.67], [6.69, 9.39, 5.34], [7.45, 11.62, 11.7], [6.28, 2.14, 8.23], [3.58, 10.51, 4.4], [10.17, 3.45, 10.17], [7.0, 5.78, 5.92], [13.96, 1.99, 9.88], [12.55, 10.43, 6.62], [8.61, 1.16, 1.08], [13.45, 5.04, 11.31], [10.2, 10.93, 2.49], [13.66, 0.46, 3.48], [6.61, 9.89, 1.93], [9.24, 13.95, 9.35], [13.65, 11.05, 10.93], [4.29, 3.59, 12.42], [8.7, 6.37, 12.33], [8.11, 9.49, 0.12]]}}, "density": {"method": "The volume that VASP's r²SCAN+rVV10 gave after the learned potential's quench.", "known_error": "It was about 4% under the measured density in 32 chalcogenide glasses and films.", "g_per_cm3": 4.29}, "thermal_conductivity": {"method": "Calculated by the harmonic theory of Allen and Feldman, in r²SCAN+rVV10 without spin, by our plane-wave PAW DFT code. That relaxed the cell's atoms again at its volume, to 0.003 eV/Å, and found its force constants by perturbation theory, at 300 eV and Γ. They were interpolated to 4×4×4 wavevectors, with the long-ranged forces of the Born charges. A mode's diffusivity sums its couplings to the others by the heat flux, and we gave that sum's delta function a Gaussian's standard deviation of 0.37 meV, which is four spacings of the lower half of the modes. The modes have Bose–Einstein statistics, and the structure is frozen at every temperature. Anharmonicity, the long free paths of sound waves, any electrons' heat and a film's interfaces are left out.", "known_error": "It usually reads low, and it failed its check on changes. For about 35 chalcogenide glasses and films at room temperature, it gave a median of about 0.75 of the measured value, and 0.6 to 1.15 for eight in ten. Most bulk selenides read about 0.7, as did Ge₂Sb₂Te₅, the best-measured film, while one laboratory's films and two Te-rich glasses mostly read high. It followed the changes among bulk Ge–Ga–Se glasses, but among like tellurides it did worse than assuming none. Other temperatures are unchecked, and many such glasses soften or crystallise below 600 K.", "at_300_k_w_per_m_k": 0.134, "along_x_y_and_z_at_300_k_w_per_m_k": [0.119, 0.15, 0.134], "by_temperature_w_per_m_k": {"100 K": 0.122, "150 K": 0.129, "200 K": 0.132, "250 K": 0.133, "300 K": 0.134, "400 K": 0.135, "500 K": 0.136, "600 K": 0.136}}, "dielectric_response": {"method": "Perturbation theory in r²SCAN+rVV10 by our DFT code, on one shifted k-point, with the ions' part from the harmonic modes at Γ. One soft mode can dominate that part in a cell.", "known_error": "These weren't checked against measurements, and defect levels in a quenched cell's gap can inflate them. In 99 chalcogenide cells the electronic constant was a median 6% above that of a method in VASP, and the static one 9%.", "electronic_dielectric_constant": 7.69, "static_dielectric_constant": 10.6, "mean_born_charges_e": {"As": 1.67, "Se": -0.59}}, "run_times": ["r²SCAN+rVV10 relaxation, perturbation theory with a field and Allen–Feldman sums in our DFT code (100 atoms): 1,195 s on 16 vCPUs (AMD EPYC)."]}